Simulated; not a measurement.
{"formula": "CaSc2S4", "space_group": "Pnma", "property": "self-trapping of a carrier as a small polaron", "of": {"carrier": "electron"}, "method": {"name": "r²SCAN supercell at one k-point, searched from several distortions in PBEsol, with the carrier's self-interaction avoided by taking its energy from an orbital of the distorted, neutral cell and its forces from a run with a twentieth of it", "program": "VASP 6.6.1, with our DFT code for the permittivities", "known_error": "In 34 cases in oxides and halides, of which only three were free holes, it agreed with measurement on whether a carrier traps itself."}, "notes": ["A starting distortion around a single atom was calculated for Sc, and for no other element.", "Only a few of the crystal's bonds and sites were distorted, so a trap elsewhere isn't ruled out.", "The remaining notes are on the crystal's structure and ground state.", "The gap in r²SCAN is typically 20 to 30% too narrow, by our tests."], "values": {"trapping_energy_eV": 0.0}, "structure": {"cell": {"a": 11.541, "b": 3.735, "c": 13.491}, "sites": [["Ca", "4c", 0.2399, 0.25, 0.1668], ["Sc", "4c", 0.0574, 0.25, 0.3879], ["Sc", "4c", 0.0857, 0.25, 0.9033], ["S", "4c", 0.0916, 0.25, 0.5748], ["S", "4c", 0.298, 0.25, 0.831], ["S", "4c", 0.3747, 0.25, 0.533], ["S", "4c", 0.4668, 0.25, 0.285]], "relaxed_in": "r²SCAN", "starting_structure": "a measured one from the Crystallography Open Database"}, "ground_state": {"method": "r²SCAN", "program": "our DFT code", "energy_above_hull_meV_per_atom": 0, "magnetic_order": "none"}, "notes_on_the_results": {"notes": ["The supercell has 84 atoms, and its images lie 11.2 Å apart. In that cell, at one mean-value k-point, away from Γ, VASP relaxed three starting distortions with PBEsol, in which none bound the electron, and then the likeliest of them with r²SCAN. In r²SCAN, at that k-point, the undistorted cell's lowest empty orbital is 83% on Sc, 9% on Ca and 8% on S, counting only what lies within spheres about the atoms, which would miss much of it if it is s-like.", "No self-trapped electron was found. From the likeliest starting structure it spread too far to count as localised in both functionals, even when the forces that it exerts on the atoms were artificially increased. So the trapping energy is given as 0. A large polaron, wider than the cell, isn't ruled out."]}, "run_times": {"this_property": ["Our DFT code, r²SCAN single point (28 atoms, 20 k-points): 19 s on 4 vCPUs (Intel Xeon 6975P-C).", "Our DFT code, r²SCAN DFPT Γ-point phonons, permittivity and Born charges with their ground state (28 atoms, 24 k-points, further k-points of its own for the field's response): 3.0 min on 16 vCPUs (AMD EPYC).", "pydefect, finite-size charge corrections: 2 s on 4 vCPUs (Intel Xeon)."]}}